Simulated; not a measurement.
{"formula": "LaHfPt", "space_group": "P4/nmm", "property": "electric field gradients and quadrupole couplings", "method": {"name": "r²SCAN", "program": "dft", "known_error": "These runs use's own PAW data, which differ from the ground state's."}, "notes": ["The gradients are for atoms at rest. Vzz is the tensor's principal value of largest size. A coupling is the size of eQVzz/h, for the isotope's tabulated quadrupole moment Q (Stone, IAEA, INDC(NDS)-0833, 2021).", "Spin–orbit coupling is left out, which can move the gradients at and beside Hf and Pt. In our tests it moved some heavy elements' by next to nothing, and Bi's in Bi₂Se₃ by over half.", "We haven't compared a gradient at Pt with measurement, so the known error doesn't cover it."], "caution": "Some of these results are doubtful; see the notes after them.", "structure": {"origin_choice": 2, "cell": {"a": 4.701, "c": 6.904}, "sites": [["La", "2c", 0.25, 0.25, 0.38], ["Hf", "2a", 0.75, 0.25, 0], ["Pt", "2c", 0.25, 0.25, 0.8087]], "relaxed_in": "r²SCAN", "starting_structure": "a calculated one from the Alexandria database"}, "values": {"sites": {"La": {"Vzz_1e21_V_per_m2": -2.3, "asymmetry": 0.0, "isotope": "139La", "quadrupole_coupling_size_MHz": 11.5, "highest_NQR_line_MHz": 2.46}, "Hf": {"Vzz_1e21_V_per_m2": 14.0, "asymmetry": 0.0, "isotope": "177Hf", "quadrupole_coupling_size_MHz": 1138, "highest_NQR_line_MHz": 244}, "Pt": {"Vzz_1e21_V_per_m2": 3.8, "asymmetry": 0.0, "Vzz_axis": "along c (towards a neighbouring La)"}}}, "ground_state": {"method": "r²SCAN", "program": "dft", "energy_above_hull_meV_per_atom": 0, "magnetic_order": "none"}, "notes_on_the_results": {"notes": ["By Löwdin's projections in the DFT code, Pt's d orbitals hold 8.80 electrons, and dxy + dx²−y² − (dxz + dyz)/2 − dz² is −0.05, with z along the axis of Vzz. These counts move charge from anions to cations, so they compare only between sites with like neighbours, and to about 0.03 electron. A positive imbalance makes Vzz more positive, but uneven p orbitals, which aren't counted, often outweigh it.", "The gradient at Pt is what is left of large parts that cancel.", "At La and Hf, a coarser mesh of k-points may change the gradient by up to a quarter, or by 0.04 × 10²¹ V/m² where it is small."]}, "run_times": {"this_property": ["r²SCAN single point with electric field gradients (6 atoms, 2,592 k-points): 47 s on 4 vCPUs (Intel Xeon).", "r²SCAN single point with electric field gradients on a coarser k-mesh as a check (6 atoms, 1,210 k-points): 52 s on 4 vCPUs (Intel Xeon).", "r²SCAN single point (6 atoms, 576 k-points): 25 s on 4 vCPUs (AMD EPYC).", "Together these used 8.3 vCPU-minutes."]}}